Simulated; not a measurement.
{"formula": "Cs2Li2NpTe4", "space_group": "C2/m", "property": "electric field gradients and quadrupole couplings", "method": {"name": "r²SCAN+rVV10", "program": "dft", "known_error": "In our tests on 74 crystals, none a known magnet or with a U, 83 quadrupole couplings lay typically 10% from the measured ones, but small ones can be far off, and in four salts with nearly degenerate d orbitals Fe's Mössbauer splittings were mostly 1.6 to 3 times too large."}, "notes": ["The gradients are for atoms at rest. Vzz is the tensor's principal value of largest size. A coupling is the size of eQVzz/h, for the isotope's tabulated quadrupole moment Q (Stone, IAEA, INDC(NDS)-0833, 2021). A site's number counts its element's sites in the structure's order.", "Spin–orbit coupling is left out, which can move the gradients at and beside Np and Te. In our tests it moved some heavy elements' by next to nothing, and Bi's in Bi₂Se₃ by over half.", "The gradients are those of the magnetic state, whose order, uneven filling of the orbitals or slight distortion can give a site a gradient or an asymmetry that the structure's symmetry forbids. Where it makes a site's atoms differ, the largest is given. An NQR line leaves out the hyperfine field of that order, which would split it.", "The remaining notes are on the crystal's structure and ground state.", "A partly filled 5f shell has several states in r²SCAN, and a calculation can end in one that is up to 0.1 eV per atom above the lowest, with another gap and another ranking of the magnetic orders.", "The ground state's moments on neptunium are the spins alone, without the orbital moments that spin–orbit coupling brings. The real moments on neptunium, and their order, may be quite different, or they may vanish.", "With moments on an open 5f shell, the gap in r²SCAN+rVV10 was typically one to two thirds of HSE06's in our tests, both without spin–orbit coupling, which may narrow them.", "r²SCAN+rVV10 can choose the wrong magnetic order, or give one to a crystal that really has none."], "values": {"sites": {"Cs": {"Vzz_1e21_V_per_m2": -4.5, "asymmetry": 0.06, "isotope": "133Cs", "quadrupole_coupling_size_MHz": 0.373, "highest_NQR_line_MHz": 0.08}, "Li": {"Vzz_1e21_V_per_m2": -0.032, "asymmetry": 0.63, "Vzz_axis": "along b", "isotope": "7Li", "quadrupole_coupling_size_MHz": 0.031, "highest_NQR_line_MHz": 0.016}, "Np": {"Vzz_1e21_V_per_m2": null}, "Te1": {"Vzz_1e21_V_per_m2": 4.89, "asymmetry": 0.75}, "Te2": {"Vzz_1e21_V_per_m2": 4.06, "asymmetry": 0.65}}}, "structure": {"cell": {"a": 16.715, "b": 4.6, "c": 8.731, "beta": 108.98}, "sites": [["Cs", "4i", 0.137, 0, 0.5639], ["Li", "4i", 0.3188, 0, 0.0142], ["Np", "2a", 0, 0, 0], ["Te", "4i", 0.1913, 0, 0.1639], ["Te", "4i", 0.4841, 0, 0.2264]], "relaxed_in": "r²SCAN+rVV10", "starting_structure": "a calculated one from the Alexandria database"}, "ground_state": {"method": "r²SCAN+rVV10", "program": "dft", "energy_above_hull_meV_per_atom": 0, "magnetic_order": "antiferromagnetic"}, "notes_on_the_results": {"notes": ["In 10²¹ V/m², Vzz comes out as +7.99 (asymmetry 0.19) at Np. That isn't given as a value, since the f shell may be partly filled, and this calculation can't be relied on for which of its orbitals are filled."]}, "run_times": {"this_property": ["r²SCAN+rVV10 single point with electric field gradients (18 atoms, 64 k-points, spin-polarised): 8.5 min on 16 vCPUs (Intel Xeon)."]}}